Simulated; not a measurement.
{"formula": "LiSrGdSe3", "space_group": "C2/m", "property": "band gap", "method": {"name": "HSE06, without phonons or spin–orbit coupling", "program": "dft", "known_error": "In our tests on 150 semiconductors to which it gave 1 to 4 eV, HSE06 missed the measured gap by 0.3 eV on average, and was up to about 1 eV too narrow in ionic ones."}, "notes": ["HSE06 with spin–orbit coupling isn't set up here for magnets.", "Coordinates of k are in the reciprocal axes of the conventional cell.", "The remaining notes are on the crystal's structure and ground state.", "r²SCAN+rVV10 can choose the wrong magnetic order, or give one to a crystal that really has none."], "values": {"band_gap_eV": 2.05, "gap_type": "indirect", "valence_top_at": "Γ", "conduction_bottom_at": "zone-boundary point k = (1, 0, 0)", "least_direct_gap_eV": 2.34, "least_direct_gap_at": "zone-boundary point k = (1, 0, 0)", "band_gap_with_spin_orbit_eV": null}, "structure": {"cell": {"a": 17.749, "b": 4.133, "c": 8.638, "beta": 104.27}, "sites": [["Li", "4i", 0.0022, 0, 0.7005], ["Sr", "4i", 0.3667, 0, 0.9344], ["Gd", "4i", 0.3339, 0, 0.4105], ["Se", "2a", 0, 0, 0], ["Se", "2d", 0, 0.5, 0.5], ["Se", "4i", 0.1666, 0, 0.3559], ["Se", "4i", 0.1762, 0, 0.8209]], "relaxed_in": "r²SCAN+rVV10", "starting_structure": "a calculated one from the Open Quantum Materials Database"}, "ground_state": {"method": "r²SCAN+rVV10", "program": "dft", "energy_above_hull_meV_per_atom": 10, "band_gap_eV": 1.66, "magnetic_order": "antiferromagnetic"}, "run_times": {"this_property": ["HSE06 single point with band energies (12 atoms, 30 k-points, bands at 4 k-points, spin-polarised): 2.0 min on 16 vCPUs (Intel Xeon).", "PBEsol+U single point (12 atoms, 10 k-points, spin-polarised): 13 s on 4 vCPUs (Intel Xeon).", "HSE06 single point (12 atoms, 30 k-points, spin-polarised): 52 s on 16 vCPUs (Intel Xeon).", "Together these used 47 vCPU-minutes."]}}